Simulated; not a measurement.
{"formula": "La2Pd2O5", "space_group": "P4_2/m", "property": "point defect", "of": {"defect": "O vacancy", "site": ["O", "2e", 0, 0, 0.25]}, "method": {"name": "HSE06 supercell at one k-point, with the atoms held where r²SCAN left them after a search in PBEsol, and corrected for its size", "program": "VASP 6.6.1, with our DFT code for the band gap and the permittivities, and pydefect 0.10.1 for the correction", "known_error": "Seven anion vacancies' levels were 0.5 eV from measured ones on average."}, "notes": ["In such a compound of Pd, HSE06's gap may be too wide as well as too narrow, and the levels' depths err with it.", "The remaining notes are on the crystal's structure and ground state.", "In our tests on compounds of Rh, Ir, Pd, Pt or Au with oxygen or a halogen, the gap in r²SCAN was typically 30 to 50% narrower than HSE06's, which may itself be too wide."], "caution": "Some of these results are doubtful; see the notes after them.", "structure": {"cell": {"a": 6.711, "c": 5.625}, "sites": [["La", "4j", 0.1078, 0.2632, 0], ["Pd", "4j", 0.4052, 0.6898, 0], ["O", "2e", 0, 0, 0.25], ["O", "8k", 0.2018, 0.5944, 0.2423]], "relaxed_in": "r²SCAN", "starting_structure": "a measured one from the Crystallography Open Database"}, "values": {"host_band_gap_eV": 2.87, "stable_charges": [2, 1, 0], "further_charges_may_be_stable": true, "transition_levels": [{"charges": "+2/+1", "above_valence_band_eV": 2.12, "below_conduction_band_eV": 0.75}, {"charges": "+1/0", "above_valence_band_eV": null, "below_conduction_band_eV": null}]}, "ground_state": {"method": "r²SCAN", "program": "our DFT code", "energy_above_hull_meV_per_atom": 0, "magnetic_order": "none"}, "notes_on_the_results": {"notes": ["Charges from +2 to 0 were calculated, in a supercell of 72 atoms whose images lie 11.0 Å apart. There, at one mean-value k-point, away from Γ, VASP relaxed six defect structures with PBEsol, and then, with r²SCAN, the best at each charge that the defect held. A relaxation stops, often at its first step in the second functional, once it is predicted to gain under 4 meV more in the first or 8 meV in the second, and that gain is counted. One that runs out of steps may have up to 50 meV left. The size correction (after Kumagai and Oba) uses a static permittivity of 17.4 to 18.0 by axis. Of two sites it is on the one that is lowest at a charge of +2, by 0.85 eV in PBEsol. Its other charges were started only there, and on another site its levels may differ.", "VASP then ran HSE06 on two of the defect's structures and on the perfect cell, with the atoms held. Those are the states that were stable in r²SCAN or might become so, and the hybrid hasn't tested any other charge. The valence-band top is the perfect cell's highest level, moved by r²SCAN's step from its k-point to the true top, and the gap of 2.9 eV is HSE06's by our DFT code.", "As the Fermi level rises through the gap, the defect's charge goes from +2 to +1, then 0. (+2/+1) lies 2.12 eV above the valence-band top and 0.75 eV below the conduction-band bottom. (+1/0) isn't settled: at a charge of 0, a further electron may well be held like the one before it, but this method can't show by how much. It isn't known whether the defect can turn negative.", "Counting from the valence-band top, the study from r²SCAN's energies, in the same gap, has (+2/+1) at 2.40 eV; (+1/0) not settled. That study's energy at a charge of +1 isn't plain r²SCAN's, whose self-interaction tends to spread a carrier. The trapped electron's energy is taken from its orbital, as calculated in the same structure without that carrier. Not all of that study's levels are settled.", "At a charge of +2, its 4 nearest La (at first 2.37 Å away) move about 0.2 Å outwards, and its 2 nearest O (at first 2.81 Å away) move about 0.2 Å inwards. At a charge of +1, with one unpaired electron and 69% of the atoms' spin on one Pd, its 4 nearest La (at first 2.37 Å away) move about 0.2 Å outwards, and its 2 nearest O (at first 2.81 Å away) move about 0.2 Å inwards.", "With self-interaction taken out, the study in r²SCAN traps an electron 0.47 eV from the conduction-band bottom, at a charge of +1. Methods can differ by half an eV or more on such a carrier, even on one structure."]}, "run_times": {"this_property": ["Our DFT code, r²SCAN single point (18 atoms, 36 k-points): 9 s on 4 vCPUs (AMD EPYC).", "Our DFT code, HSE06 single point with band energies (18 atoms, 54 k-points, bands at 2 k-points): 1.9 min on 16 vCPUs (AMD EPYC).", "Our DFT code, r²SCAN single point with band energies (18 atoms, 90 k-points, bands at 4 k-points): 11 s on 4 vCPUs (AMD EPYC).", "Our DFT code, r²SCAN DFPT Γ-point phonons, permittivity and Born charges with their ground state (18 atoms, 54 k-points, further k-points of its own for the field's response): 55 s on 16 vCPUs (AMD EPYC).", "pydefect, finite-size charge corrections, 10 runs: 2 to 4 s each on 4 vCPUs, summing to 25 s.", "Its runs, timed or not, include those on the perfect crystal, and the semilocal search for the defect's structures."]}}